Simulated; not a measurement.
{"formula": "MnRh3Ga4", "space_group": "P4/mmm", "property": "optical response and colour of a metal", "method": {"name": "r²SCAN", "program": "dft", "known_error": "In our tests on 21 metals, its reflectance near 633 nm missed the measured one by 4 percentage points in the median, but by 19 to 28 in copper, TiN and AuAl₂, and in an earlier test by 38 in VN."}, "notes": ["The spectrum is that of independent particles, without local fields or spin–orbit coupling. The free electrons' damping isn't calculated, but taken as 0.1 eV. The transitions between bands are smeared by 0.1 eV, and their lifetimes, which would smooth peaks and dips, are left out.", "A reflectance is a flat surface's at normal incidence, and the colour is that of its mirror reflection in daylight. They and ε are means over polarisations. The film is free-standing and has that mean ε, and the sunlight is AM1.5G. The sphere is far smaller than the wavelength, and a value for a range is a mean over photon energy.", "These are the figures of the magnetic order that is given, and can change much with that order. The plasma energy and colour can be far off if the moments are false.", "The lowest plasmon is taken as the first energy at which ε₁ rises through zero with an ε₂ under 2, or under 5 if that zero is sharp. The strongest peak of energy loss can lie far higher. Over 8 eV ε₁ often grazes zero, so the plasmon can be many eV wide, and another zero could have counted. Its energy hasn't been tested against measurement.", "The remaining notes are on the crystal's structure and ground state.", "r²SCAN can give a metal moments that are too large, or that the real one lacks, and can choose the wrong order."], "structure": {"cell": {"a": 2.953, "c": 12.543}, "sites": [["Mn", "1a", 0, 0, 0], ["Rh", "1b", 0, 0, 0.5], ["Rh", "2g", 0, 0, 0.2563], ["Ga", "2h", 0.5, 0.5, 0.1307], ["Ga", "2h", 0.5, 0.5, 0.3768]], "relaxed_in": "r²SCAN", "starting_structure": "a calculated one from the Alexandria database"}, "values": {"unscreened_plasma_energy_of_free_electrons_eV": 4.1, "least_unscreened_plasma_energy_over_polarisations_eV": 3.98, "polarisation_of_plasmon_and_onset": "none, as they are those of the mean ε", "lowest_plasmon_eV": 19.05, "interband_onset_eV": null, "reflectance_percent": {"450 nm": 48, "550 nm": 47, "633 nm": 50, "650 nm": 52}, "permittivity_at_633_nm": {"ε1": 0.26, "ε2": 16}, "interband_ε2": {"0.5 eV": 46, "0.75 eV": 36, "1 eV": 40, "1.25 eV": 26, "1.5 eV": 22, "2 eV": 16, "3 eV": 13, "5 eV": 6.3}, "colour_CIELAB": {"L*": 75, "a*": 2, "b*": 0, "C*": 2}, "sunlight_absorbed_by_an_opaque_piece_percent": 44, "daylight_through_a_10_nm_film_percent": 28, "width_of_hyperbolic_range_eV": 0.0, "absorption_of_a_small_sphere_in_water_um2_per_um3": {"400 to 700 nm": 16, "700 to 1350 nm": 5.5}, "mean_interband_ε2_from_800_to_2500_nm": 33}, "ground_state": {"method": "r²SCAN", "program": "dft", "energy_above_hull_meV_per_atom": 41, "magnetic_order": "ferromagnetic"}, "notes_on_the_results": {"notes": ["The free electrons' plasma energy is 4.10 eV (4.0 across c and 4.3 along c). The mean ε₁ first rises through zero at 1.93 eV, but with an ε₂ of 16 that is too damped to count as a plasmon. The lowest zero that is sharp, or has little loss, is the plasmon at 19.05 eV.", "Up to 8 eV, the mean ε₂ of the transitions between bands has a local peak of 9.9 at 6.6 eV. It is already over 1 at 0.3 eV, the lowest energy that is looked at, so no onset is given. A clear window, in which it stays under 1 just above the plasmon, is looked for only where the plasmon lies under 5 eV.", "At 633 nm, by axis, ε is 1.5 + 17i across c and −2.2 + 14i along c.", "Between 0.5 and 5 eV, a small sphere of it in water absorbs with its most prominent peak at 4.43 eV, where its cross-section for each volume is 49 μm² per μm³ and ε is −0.43 + 7.4i for the polarisation that absorbs most. The sphere's plasmon needs ε₁ near −3.5 and a small ε₂.", "From 2.53 eV to 3.66 eV, ε₁ is negative for one polarisation and positive for another, and that is the widest of several such stretches. But to count as hyperbolic it has to be larger in size than ε₂ in both, and no such range is 0.05 eV wide. Within that stretch it comes nearest at 3.40 eV, where ε is 1.3 + 11i across c and −1.4 + 10i along c."]}, "run_times": {"this_property": ["r²SCAN single point with independent-particle optics (8 atoms, 800 k-points, 117 bands, k·p interpolation between the k-points, spin-polarised): 5.1 min on 4 vCPUs (Intel Xeon)."]}}